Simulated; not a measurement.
{"series": "Wet etching of Zr(OSiH₃)₂(OH)–OSiH₃, with 3 further water molecules", "what_changes": "the etchant", "about": "These values are gathered from the members' own records, and the series may have further members that aren't given here. A pair of members is compared in the methods that have both. The methods disagree on it if two put it in opposite orders, each by more than any stated margin, and it's otherwise too close to tell if one is within that margin. Signs are counted likewise. A percentage is null where the mean size is within the margin. Agreement between methods doesn't show that they're right.", "quantities": [{"quantity": "the free-energy barrier at 25 °C, in kJ/mol, as the largest rise from the separate reactants, their complex or an intermediate", "methods_and_checks": ["Each cluster is a free molecule, whose name gives the bond that breaks after a dash, or as atoms 1 and 2 of its SMILES, and one step's rate isn't a film's etch rate. The functionals' values are def2-TZVPD single points by PySCF 2.15.1, in SMD water unless another continuum is named, on B3LYP-D4's structures, which a learned potential proposed, and with B3LYP-D4's vibrations. Any CCSD(T) is Psi4 1.11's DLPNO, with MP2's correction to the basis limit and ωB97M-V's solvation. The separate reactants are the cluster alone, and the etchant with its waters, each at 1 mol/L but for water, which is pure. Every method's barrier is along the path whose top is the lowest found by ωB97M-V, though it may start from a minimum beside that path, and every method's highest free energy is on that same path, which needn't be the lowest by the other methods. These calculations missed their check against measurements. ωB97M-V's barriers are 13 kJ/mol (17%) off on average for molecules in water, and order 49 of 53 clearly different pairs rightly, but its differences are about as far off as the measured ones are large. Against films' etch rates it's 27 kJ/mol (30%) off for Si, Ge and their compounds, and 44 (54%) too low for metals' oxides. It orders only 24 of 35 clear pairs of films rightly, and wrongly makes nitride faster than silica in dilute HF, and Ge slower than Si in H₂O₂.", "A metal starts with at most four neighbours here, fewer than it has in many solids, and so may react far more easily than its film. Its levels include its uptake of water, which is taken to be fast, so they aren't like for like with a nonmetal's. It can take up only the case's own few waters, which it shares with any second metal, so it may still have too few.", {"for": ["OH⁻", "H₃O⁺ (hydrolysis)"], "about": "Water's own path also runs in such a bath, so a barrier above water's doesn't mean that this etchant slows the step."}, {"for": ["HF with H₃O⁺", "HCl"], "about": "The etchant's parts start together, and the cost of bringing them together from a dilute bath is left out."}], "members": [{"member": "water", "note": "Hydrolysis.", "ωB97M-V": 52.0, "PBE0-D3(BJ)": 42.2, "r²SCAN-D4": 48.5, "LC-ωPBE-D3(BJ)": 47.6, "ωB97M-V in C-PCM": 66.3}, {"member": "OH⁻", "note": "Hydrolysis. Its record lists a doubt.", "ωB97M-V": 53.6, "PBE0-D3(BJ)": 46.7, "r²SCAN-D4": 51.6, "LC-ωPBE-D3(BJ)": 50.7, "ωB97M-V in C-PCM": 63.1}, {"member": "H₃O⁺ (hydrolysis)", "note": "Hydrolysis.", "ωB97M-V": 46.3, "PBE0-D3(BJ)": 53.7, "r²SCAN-D4": 50.0, "LC-ωPBE-D3(BJ)": 46.1, "ωB97M-V in C-PCM": 42.8}, {"member": "HF", "note": "Binding first.", "ωB97M-V": 56.5, "PBE0-D3(BJ)": 48.7, "r²SCAN-D4": 51.8, "LC-ωPBE-D3(BJ)": 53.9, "ωB97M-V in C-PCM": 70.1}, {"member": "F⁻", "note": "Binding first.", "ωB97M-V": 53.4, "PBE0-D3(BJ)": 47.7, "r²SCAN-D4": 51.3, "LC-ωPBE-D3(BJ)": 52.0, "ωB97M-V in C-PCM": 66.2}, {"member": "HF₂⁻", "note": "Binding first. Its record lists a doubt.", "ωB97M-V": 59.3, "PBE0-D3(BJ)": 56.0, "r²SCAN-D4": 56.2, "LC-ωPBE-D3(BJ)": 58.5, "ωB97M-V in C-PCM": 70.1}, {"member": "HF with H₃O⁺", "note": "Binding first. Its zero leaves out the coming together of HF and H₃O⁺ from a dilute bath, whose free energy is +21 kJ/mol by ωB97M-V at 1 mol/L, from three waters round each. Its record lists a doubt.", "ωB97M-V": 28.8, "PBE0-D3(BJ)": 38.9, "LC-ωPBE-D3(BJ)": 35.1, "ωB97M-V in C-PCM": 27.3}, {"member": "H₃PO₄", "note": "Binding first.", "ωB97M-V": 52.1, "PBE0-D3(BJ)": 59.3, "r²SCAN-D4": 55.0, "LC-ωPBE-D3(BJ)": 53.7, "ωB97M-V in C-PCM": 66.3}, {"member": "HCl", "note": "Binding first. Its zero leaves out the coming together of Cl⁻ and H₃O⁺ from a dilute bath, whose free energy is +22 kJ/mol by ωB97M-V at 1 mol/L, from three waters round each. Its record lists a doubt.", "ωB97M-V": 52.6, "PBE0-D3(BJ)": 64.7, "r²SCAN-D4": 62.3, "LC-ωPBE-D3(BJ)": 57.0, "ωB97M-V in C-PCM": 62.9}, {"member": "H₂O₂, keeping its O–O bond", "note": "Binding first.", "ωB97M-V": 36.7, "PBE0-D3(BJ)": 29.2, "r²SCAN-D4": 27.8, "LC-ωPBE-D3(BJ)": 36.3, "ωB97M-V in C-PCM": 54.5}]}, {"quantity": "the path's highest free energy above the separate reactants at 25 °C, in kJ/mol", "methods_and_checks": ["Each cluster is a free molecule, whose name gives the bond that breaks after a dash, or as atoms 1 and 2 of its SMILES, and one step's rate isn't a film's etch rate. The functionals' values are def2-TZVPD single points by PySCF 2.15.1, in SMD water unless another continuum is named, on B3LYP-D4's structures, which a learned potential proposed, and with B3LYP-D4's vibrations. Any CCSD(T) is Psi4 1.11's DLPNO, with MP2's correction to the basis limit and ωB97M-V's solvation. The separate reactants are the cluster alone, and the etchant with its waters, each at 1 mol/L but for water, which is pure. Every method's barrier is along the path whose top is the lowest found by ωB97M-V, though it may start from a minimum beside that path, and every method's highest free energy is on that same path, which needn't be the lowest by the other methods. These calculations missed their check against measurements. ωB97M-V's barriers are 13 kJ/mol (17%) off on average for molecules in water, and order 49 of 53 clearly different pairs rightly, but its differences are about as far off as the measured ones are large. Against films' etch rates it's 27 kJ/mol (30%) off for Si, Ge and their compounds, and 44 (54%) too low for metals' oxides. It orders only 24 of 35 clear pairs of films rightly, and wrongly makes nitride faster than silica in dilute HF, and Ge slower than Si in H₂O₂.", "A metal starts with at most four neighbours here, fewer than it has in many solids, and so may react far more easily than its film. Its levels include its uptake of water, which is taken to be fast, so they aren't like for like with a nonmetal's. It can take up only the case's own few waters, which it shares with any second metal, so it may still have too few.", {"for": ["OH⁻", "H₃O⁺ (hydrolysis)"], "about": "Water's own path also runs in such a bath, so a barrier above water's doesn't mean that this etchant slows the step."}, {"for": ["HF with H₃O⁺", "HCl"], "about": "The etchant's parts start together, and the cost of bringing them together from a dilute bath is left out."}], "members": [{"member": "water", "ωB97M-V": 23.9, "PBE0-D3(BJ)": 26.7, "r²SCAN-D4": 20.1, "LC-ωPBE-D3(BJ)": 21.9, "ωB97M-V in C-PCM": 19.5}, {"member": "OH⁻", "ωB97M-V": -15.1, "PBE0-D3(BJ)": -3.6, "r²SCAN-D4": -14.1, "LC-ωPBE-D3(BJ)": -10.3, "ωB97M-V in C-PCM": -34.5}, {"member": "H₃O⁺ (hydrolysis)", "ωB97M-V": -5.4, "PBE0-D3(BJ)": 16.6, "r²SCAN-D4": 5.9, "LC-ωPBE-D3(BJ)": 1.4, "ωB97M-V in C-PCM": -18.2}, {"member": "HF", "ωB97M-V": -5.9, "PBE0-D3(BJ)": 13.1, "r²SCAN-D4": -4.7, "LC-ωPBE-D3(BJ)": 0.6, "ωB97M-V in C-PCM": -19.6}, {"member": "F⁻", "ωB97M-V": 7.4, "PBE0-D3(BJ)": 28.0, "r²SCAN-D4": 3.6, "LC-ωPBE-D3(BJ)": 21.2, "ωB97M-V in C-PCM": -21.4}, {"member": "HF₂⁻", "ωB97M-V": 20.9, "PBE0-D3(BJ)": 39.2, "r²SCAN-D4": 12.5, "LC-ωPBE-D3(BJ)": 33.0, "ωB97M-V in C-PCM": -5.1}, {"member": "HF with H₃O⁺", "ωB97M-V": -37.2, "PBE0-D3(BJ)": -8.8, "LC-ωPBE-D3(BJ)": -25.4}, {"member": "H₃PO₄", "ωB97M-V": -15.0, "PBE0-D3(BJ)": -0.4, "r²SCAN-D4": -12.8, "LC-ωPBE-D3(BJ)": -12.7, "ωB97M-V in C-PCM": -25.0}, {"member": "HCl", "ωB97M-V": -19.4, "PBE0-D3(BJ)": 7.9, "r²SCAN-D4": -1.5, "LC-ωPBE-D3(BJ)": -10.8, "ωB97M-V in C-PCM": -33.0}, {"member": "H₂O₂, keeping its O–O bond", "ωB97M-V": 10.6, "PBE0-D3(BJ)": 14.6, "r²SCAN-D4": -1.5, "LC-ωPBE-D3(BJ)": 13.3, "ωB97M-V in C-PCM": 11.4}]}, {"quantity": "the free energy of the whole reaction with the neutral reagent, between separate molecules with no explicit water at 25 °C, in kJ/mol", "methods_and_checks": ["Each cluster is a free molecule, whose name gives the bond that breaks after a dash, or as atoms 1 and 2 of its SMILES, and one step's rate isn't a film's etch rate. The functionals' values are def2-TZVPD single points by PySCF 2.15.1, in SMD water unless another continuum is named, on B3LYP-D4's structures, which a learned potential proposed, and with B3LYP-D4's vibrations. Any CCSD(T) is Psi4 1.11's DLPNO, with MP2's correction to the basis limit and ωB97M-V's solvation. The separate reactants are the cluster alone, and the etchant with its waters, each at 1 mol/L but for water, which is pure.", "Against eight measured equilibria, ωB97M-V's net reactions are 28 kJ/mol (109%) too favourable for the four in which HF replaces a borate's OH, and 6 (47%) off on average for the rest.", {"for": ["HF"], "about": "Against the NBS tables (Wagman et al., J. Phys. Chem. Ref. Data 11, Suppl. 2, 1982), ωB97M-V in SMD hydrates a lone HF 14 kJ/mol (43%) too weakly, and a water 4 kJ/mol (16%) too strongly, which by itself makes the side with HF too high."}], "members": [{"member": "water", "ωB97M-V": 18.8, "PBE0-D3(BJ)": 19.9, "r²SCAN-D4": 18.4, "LC-ωPBE-D3(BJ)": 20.7, "CCSD(T)": 22.2, "ωB97M-V in C-PCM": 19.3}, {"member": "HF", "ωB97M-V": -35.4, "PBE0-D3(BJ)": -33.3, "r²SCAN-D4": -37.4, "LC-ωPBE-D3(BJ)": -36.5, "CCSD(T)": -30.8, "ωB97M-V in C-PCM": -28.8}, {"member": "H₃PO₄", "ωB97M-V": -2.3, "PBE0-D3(BJ)": -3.5, "r²SCAN-D4": -0.1, "LC-ωPBE-D3(BJ)": -5.7, "CCSD(T)": -2.0, "ωB97M-V in C-PCM": 11.6}, {"member": "HCl", "ωB97M-V": -19.4, "PBE0-D3(BJ)": -23.3, "r²SCAN-D4": -21.6, "LC-ωPBE-D3(BJ)": -16.1, "CCSD(T)": -20.9, "ωB97M-V in C-PCM": -16.3}, {"member": "H₂O₂, keeping its O–O bond", "ωB97M-V": 13.3, "PBE0-D3(BJ)": 16.3, "r²SCAN-D4": 7.0, "LC-ωPBE-D3(BJ)": 18.9, "CCSD(T)": 10.7, "ωB97M-V in C-PCM": 12.7}], "agreement": {"margin": 4.0, "all methods": {"on_each_member's_sign": {"agree": 4, "disagree": 1}, "on_each_pair's_order": {"agree": 8, "disagree": 0, "too_close_to_tell": 2}}, "PBE0-D3(BJ) against ωB97M-V": {"on_each_member's_sign": {"agree": 4, "disagree": 0, "too_close_to_tell": 1}, "on_each_pair's_order": {"agree": 9, "disagree": 0, "too_close_to_tell": 1}, "mean_difference": 0.22, "mean_absolute_difference_as_percent_of_the_mean_size": 12.7, "mean_absolute_difference_in_changes_between_members_as_percent_of_their_mean_size": 12.1}, "r²SCAN-D4 against ωB97M-V": {"on_each_member's_sign": {"agree": 4, "disagree": 0, "too_close_to_tell": 1}, "on_each_pair's_order": {"agree": 10, "disagree": 0}, "mean_difference": -1.74, "mean_absolute_difference_as_percent_of_the_mean_size": 14.7, "mean_absolute_difference_in_changes_between_members_as_percent_of_their_mean_size": 13.3}, "LC-ωPBE-D3(BJ) against ωB97M-V": {"on_each_member's_sign": {"agree": 4, "disagree": 0, "too_close_to_tell": 1}, "on_each_pair's_order": {"agree": 9, "disagree": 0, "too_close_to_tell": 1}, "mean_difference": 1.26, "mean_absolute_difference_as_percent_of_the_mean_size": 17.2, "mean_absolute_difference_in_changes_between_members_as_percent_of_their_mean_size": 15.9}, "CCSD(T) against ωB97M-V": {"on_each_member's_sign": {"agree": 4, "disagree": 0, "too_close_to_tell": 1}, "on_each_pair's_order": {"agree": 10, "disagree": 0}, "mean_difference": 0.84, "mean_absolute_difference_as_percent_of_the_mean_size": 13.9, "mean_absolute_difference_in_changes_between_members_as_percent_of_their_mean_size": 13.7}, "ωB97M-V in C-PCM against ωB97M-V": {"on_each_member's_sign": {"agree": 4, "disagree": 0, "too_close_to_tell": 1}, "on_each_pair's_order": {"agree": 9, "disagree": 0, "too_close_to_tell": 1}, "mean_difference": 4.7, "mean_absolute_difference_as_percent_of_the_mean_size": 27.7, "mean_absolute_difference_in_changes_between_members_as_percent_of_their_mean_size": 24.9}}}]}